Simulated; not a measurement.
{"formula": "Sr2InGaN", "space_group": "P2_1/m", "property": "orbital make-up of the electronic states", "method": {"name": "r²SCAN+rVV10, with Löwdin's projections of the states", "program": "our DFT code", "known_error": "In our tests on 61 crystals, our DFT code and VASP agreed within 0.05 eV on a centre and 1 point on a share nine times in ten, but another choice of orbitals often changes a share by 10 to 60% of itself, and typically moves a centre by 0.1 eV, or by 0.3 for an early metal's d and 0.7 for a metal's p."}, "notes": ["Our DFT code projects the states on free atoms' orbitals, made orthogonal by Löwdin's method, and our own script averages over energy, so counts and shares are approximate.", "A shell's centre is the mean energy of the middle 80% of its filled states, over all its element's atoms, and its marks are the means around their 10% and 90% points. Its count includes its share of the bonds, so a formally empty shell has one too.", "What a shell has below the lowest energy that is counted, as in the 2s bands of N, O and F, is left out, so its count can be short.", "Energies are from the Fermi level, and states are counted down to −12 eV, or −17 for In 5s and Ga 4s. A shell may have gaps between its marks, so its centre is a mean and needn't be a level. Weight in a distant band can pull a mark far out, and the centre too.", "Densities of states are of both spins, and are converged to about 5%, except beside narrow peaks and in dips. Those at the Fermi level are averaged over about 0.1 eV, so beside a steep edge they take in its tail.", "The rest of the states lies in shells that aren't named, such as most elements' outer s, or in no orbital, as between the atoms. Most metals' empty p shells aren't projected on, so their neighbours' counts and shares take in part of that weight.", "The empty d shell of Sr is projected on for the shares, and not for the counts.", "The d shell of Sr is wide enough to take in part of the neighbours' states, so its weight at the Fermi level can be too high.", "These states are calculated without spin–orbit coupling, which would split In 5p."], "values": {"filled_shells": {"In 5s": {"electrons_per_atom": 1.4, "centre_eV": -4.95, "lower_mark_eV": -7.5, "upper_mark_eV": -1.6}, "In 5p": {"electrons_per_atom": 2.6, "centre_eV": -1.33, "lower_mark_eV": -4.7, "upper_mark_eV": -0.3}, "Ga 4s": {"electrons_per_atom": 1.1, "centre_eV": -6.48, "lower_mark_eV": -11.5, "upper_mark_eV": -3.0}, "Ga 4p": {"electrons_per_atom": 1.9, "centre_eV": -2.67, "lower_mark_eV": -6.2, "upper_mark_eV": -0.5}, "N 2p": {"electrons_per_atom": 4.6, "centre_eV": -2.6, "lower_mark_eV": -4.4, "upper_mark_eV": -1.1}}, "states_at_the_fermi_level_per_eV_per_atom": 0.36, "mean_states_per_eV_per_atom_in_ranges_from_the_fermi_level": {"−1.5 to 0 eV": 0.46, "−0.3 to 0 eV": 0.32, "0 to 0.3 eV": 0.28, "0 to 1.5 eV": 0.28}, "shares_at_the_fermi_level_percent": {"In 5p": 49, "Sr 4d": 29, "Ga 4p": 12, "N 2p": 4, "In 5s": 1, "Ga 4s": 1, "the rest": 4}, "states_at_the_fermi_level_per_eV_per_atom_of_its_element": {"Sr 4d": 0.26, "In 5s": 0.018, "In 5p": 0.89, "Ga 4s": 0.013, "Ga 4p": 0.21, "N 2p": 0.077}}, "structure": {"cell": {"a": 7.357, "b": 3.993, "c": 9.223, "beta": 109.07}, "sites": [["Sr", "2e", 0.1911, 0.25, 0.4678], ["Sr", "2e", 0.188, 0.25, 0.8676], ["In", "2e", 0.6929, 0.25, 0.8015], ["Ga", "2e", 0.5595, 0.25, 0.2657], ["N", "2e", 0.8295, 0.25, 0.3355]], "relaxed_in": "r²SCAN+rVV10", "starting_structure": "a calculated one from the Alexandria database"}, "ground_state": {"method": "r²SCAN+rVV10", "program": "our DFT code", "energy_above_hull_meV_per_atom": 54, "magnetic_order": "none"}, "notes_on_the_results": {"notes": ["Within 1.5 eV of the Fermi level the density of states, per eV and atom and averaged over about 0.1 eV, is highest (0.68) at −0.55 eV. It stays above half of that from −1.13 to −0.28 eV. Within 1.5 eV of the Fermi level it is lowest (0.081) at +0.35 eV."]}, "run_times": {"this_property": ["Our DFT code, r²SCAN+rVV10 single point with density of states, 2 runs (10 atoms, 180 k-points, 1,360-point k-mesh for the density of states): 42 to 43 s each on 16 vCPUs (AMD EPYC).", "Of these, the runs added for the analysis of the shells (methods run: r²SCAN+rVV10) used 11 vCPU-minutes.", "Of these, the runs added for the analysis of the Fermi level (methods run: r²SCAN+rVV10) used 11 vCPU-minutes.", "A calculation may also rest on runs that weren't added for it."]}}